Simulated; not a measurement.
{"title": "The residual resistivity of CuAl2 (θ phase) with Ge on sites of Al, 2.9 for each 100 of all its sites, which is 4% of its Al sites", "composition, at.%": {"Cu": 33.3, "Al": 63.8, "Ge": 2.9}, "the perfect crystal": "CuAl2 (θ phase), I4/mcm (140)", "series": ["The residual resistivity of CuAl2 (θ phase) with Ge on sites of Al", "The residual resistivity of CuAl2 (θ phase) with defects, about 3 for each 100 of all the crystal's sites", "The residual resistivity of aluminides with Ge on sites of Al, about 3 for each 100 of all the crystal's sites"], "method": "The Kubo–Greenwood formula, summed by our own script on the levels and velocities of plane-wave PAW DFT in VASP 6.6.1, in r²SCAN, PBEsol and LDA, all on structures that PBEsol relaxed at 400 eV on 2×2×2 k-points. Each method has one self-consistent run on each cell, on 8 other inequivalent k-points, at 400 eV, with a Gaussian smearing of 0.1 eV and the PBE PAW datasets Al, Cu and Ge. The runs have no spin, and no moments were tried. A periodic cell conducts perfectly by itself, so each one's conductivity, as a mean over directions, was summed with an added scattering rate η of 0.1 to 0.5 eV (a Lorentzian's half width), and fitted to 1/(ρ + aη) + cη. The result is the cells' mean ρ, and the extrapolation is our own. The atoms are at rest, so it leaves out phonons, as well as grain boundaries, surfaces, spin–orbit coupling and localisation beyond the cell.", "structures found by": "Three supercells of different shapes each had 70 Cu and 140 Al sites. In each, 6 random Al atoms were replaced by Ge. Each cell was shaken and relaxed on the learned potential PET-MAD, and PBEsol then relaxed its atoms and its cell. The disorder is frozen in, and wasn't annealed. We didn't calculate whether the crystal would hold so much, or would hold it in this form, so a real film may instead have other defects, clusters or a second phase.", "our tests": "We compared about 680 of our results with about 3 defects for each 100 sites, in PBEsol, with the dilute limit by another method and program, which they needn't match exactly. In hosts with ample carriers, about 530 defects with no spin gave a median of 0.99 times that limit, with four fifths between 0.78 and 1.22 times, and all between 0.3 and 2.5. Another 70 weak scatterers, whose limit is under 5 µΩ·cm, gave 0.8 to 2.3 times, and 34 that were run with spin 0.2 to 1.9. In semimetals and other hosts with few carriers, 46 gave 0.1 to 3.3 times. That leaves out the cases that we call unresolved and ten whose guests lay in another place, and no larger amount was compared. The functionals share these errors, so their spread is no bound on them.", "lab check": "This method narrowly passed its lab check on crystals. r²SCAN (or PBEsol, for three with moments) was off by a factor of 1.32 on average, where our limit for passing is 1.35, against the measured residual resistivities of 21 crystals with 2 to 26% of vacancies or solutes. It gave 0.6 to 1.3 times the measured value, but 3.5 times for one nitride whose perfect crystal is unstable. It put in the right order all ten pairs that differ only in amount, and whose measured values differ by over 20%. None had interstitials or exchanged atoms, and none was of NiAl, TiN, Ru, Mo, Rh or Ir.", "doubts": ["The perfect crystal should give zero, but gives 0.77 µΩ·cm in r²SCAN, 0.72 µΩ·cm in PBEsol and 0.66 µΩ·cm in LDA, as the fit can take low transitions between a crystal's own bands for scattering. This value may be too high by about as much."], "the methods' range, as % of their mean": 17, "each element's rough share of the states at the Fermi level within the atoms' spheres, in r²SCAN, %": {"Cu": 53, "Al": 43, "Ge": 4}, "the first cell": {"vectors, Å": [[-12.006, -6.002, 4.806], [-6.021, 12.022, -4.829], [-3.015, -9.017, -12.067]], "atoms, Å": [["Al", -15.98, -6.96, -7.26], ["Al", -15.95, -5.09, -9.67], ["Al", -17.08, -3.96, -7.22], ["Al", -14.09, 0.96, -12.08], ["Al", -12.99, -3.95, -9.66], ["Al", -13.01, -2.04, -12.05], ["Al", -14.07, -0.93, -9.66], ["Al", -5.04, -8.05, -9.65], ["Al", -9.99, -0.96, -12.1], ["Al", -9.98, 0.98, -14.5], ["Al", -11.04, 2.03, -12.08], ["Al", -14.07, -5.05, -7.25], ["Al", -12.98, -9.97, -4.84], ["Al", -13.0, -8.07, -7.25], ["Al", -14.07, -6.96, -4.86], ["Al", -11.06, -2.04, -9.67], ["Al", -9.98, -5.04, -9.7], ["Al", -11.1, -3.92, -7.25], ["Al", -8.06, 0.95, -12.08], ["Al", -7.0, -3.97, -9.69], ["Al", -6.99, -2.04, -12.09], ["Al", -8.06, -0.98, -9.66], ["Al", -8.12, -5.1, -7.25], ["Al", -12.98, 2.06, -9.67], ["Al", -6.92, -8.09, -7.25], ["Al", -8.05, -6.96, -4.8], ["Al", -5.06, -2.04, -9.68], ["Al", -9.98, 5.04, -12.06], ["Al", -4.0, -5.04, -9.63], ["Al", -11.06, -8.05, -4.86], ["Al", -15.98, -0.95, -7.27], ["Al", -15.98, 0.99, -9.68], ["Al", -17.06, 2.05, -7.3], ["Al", -14.07, 0.97, -7.26], ["Al", -12.97, -3.95, -4.86], ["Al", -13.0, -2.02, -7.26], ["Al", -14.05, -0.96, -4.85], ["Al", -11.07, 3.97, -9.66], ["Al", -9.97, -0.97, -7.25], ["Al", -9.97, 0.94, -9.66], ["Al", -11.07, 2.06, -7.25], ["Al", -2.04, -5.06, -7.23], ["Al", -6.98, 2.04, -9.65], ["Al", -7.0, 3.97, -12.02], ["Al", -8.09, 5.04, -9.65], ["Al", -11.05, -2.04, -4.84], ["Al", -9.98, -6.97, -2.43], ["Al", -9.98, -5.03, -4.8], ["Al", -11.07, -3.96, -2.41], ["Al", -8.07, 0.94, -7.25], ["Al", -6.99, -3.96, -4.8], ["Al", -6.96, -2.08, -7.24], ["Al", -8.05, -0.97, -4.84], ["Al", -17.07, -2.04, -4.85], ["Al", -3.94, -0.92, -7.25], ["Al", -15.98, -5.05, -4.85], ["Al", -5.06, 2.04, -7.25], ["Al", -5.06, -2.03, -4.79], ["Al", -9.98, 5.05, -7.25], ["Al", -4.0, -5.05, -4.85], ["Al", -5.05, -3.95, -2.43], ["Al", -14.04, -5.02, -2.44], ["Al", -12.98, -8.05, -2.47], ["Al", -2.09, -0.91, -4.83], ["Al", -17.1, 3.94, -4.85], ["Al", -15.97, -0.94, -2.44], ["Al", -15.95, 0.94, -4.85], ["Al", -17.06, 2.06, -2.4], ["Al", -8.06, -5.05, -2.41], ["Al", -12.97, 2.06, -4.85], ["Al", -12.99, 3.96, -7.24], ["Al", -14.07, 5.06, -4.84], ["Al", -14.06, 0.97, -2.43], ["Al", -12.98, -3.96, -0.02], ["Al", -12.97, -2.04, -2.43], ["Al", -14.06, -0.94, -0.03], ["Al", -11.05, 3.98, -4.83], ["Al", -9.98, -0.96, -2.42], ["Al", -9.97, 0.96, -4.83], ["Al", -11.05, 2.06, -2.43], ["Al", -8.07, 6.97, -7.25], ["Al", -6.97, 2.03, -4.87], ["Al", -6.98, 3.96, -7.26], ["Al", -8.07, 5.04, -4.87], ["Al", -11.07, -2.05, 0.0], ["Al", -16.0, 5.05, -2.44], ["Al", -9.98, -5.06, -0.01], ["Al", -11.07, -3.96, 2.39], ["Al", -8.08, 0.94, -2.41], ["Al", -6.96, -3.95, -0.01], ["Al", -6.97, -2.04, -2.41], ["Al", -8.06, -0.95, 0.0], ["Al", -5.05, 3.97, -4.87], ["Al", -3.96, -0.95, -2.41], ["Al", -4.0, 0.99, -4.83], ["Al", -5.07, 2.06, -2.41], ["Al", -2.05, 0.96, -2.42], ["Al", -6.98, 8.06, -4.83], ["Al", -0.96, -2.04, -2.39], ["Al", -2.04, -0.95, 0.01], ["Al", -14.07, 6.97, -2.42], ["Al", -12.96, 2.07, -0.02], ["Al", -12.98, 3.97, -2.44], ["Al", -17.08, -3.97, -12.12], ["Al", -5.05, -2.04, -0.01], ["Al", -9.97, 5.09, -2.42], ["Al", -10.0, 6.97, -4.87], ["Al", -11.11, 8.1, -2.43], ["Al", -14.06, -5.03, -12.08], ["Al", -12.98, -9.97, -9.66], ["Al", -9.96, 0.97, -0.02], ["Al", -14.05, -6.99, -9.66], ["Al", -6.97, 2.04, 0.03], ["Al", -11.09, -3.96, -12.06], ["Al", -17.06, 3.98, -0.02], ["Al", -3.93, 5.09, -2.43], ["Al", -15.98, 0.97, -0.02], ["Al", -8.05, -0.94, -14.49], ["Al", -11.06, -8.06, -9.64], ["Al", -16.0, -0.96, -12.07], ["Al", -10.0, -11.04, -9.65], ["Al", -11.07, -9.99, -7.24], ["Al", -8.06, -5.05, -12.05], ["Al", -6.95, -9.96, -9.66], ["Al", -3.96, 0.96, -0.01], ["Al", -8.05, -6.97, -9.69], ["Al", -17.05, -8.03, -9.67], ["Al", -3.98, -6.97, -12.08], ["Al", -12.98, -2.04, 2.39], ["Al", -5.08, -3.96, -12.07], ["Al", -14.07, -11.06, -7.25], ["Al", -18.96, -3.93, -9.68], ["Al", -19.02, -2.04, -12.12], ["Al", -14.11, -12.94, -4.84], ["Cu", -18.02, -5.98, -8.47], ["Cu", -6.03, -0.01, -10.86], ["Cu", -15.04, -3.01, -10.87], ["Cu", -15.03, -3.01, -8.46], ["Cu", -12.05, 0.01, -13.29], ["Cu", -12.02, 0.0, -10.87], ["Cu", -15.03, -9.02, -6.05], ["Cu", -15.02, -9.01, -3.64], ["Cu", -12.03, -6.0, -8.46], ["Cu", -12.02, -6.0, -6.05], ["Cu", -9.04, -2.99, -10.89], ["Cu", -9.01, -3.03, -8.46], ["Cu", -9.0, -9.0, -6.05], ["Cu", -15.02, 3.02, -8.47], ["Cu", -6.04, -6.02, -8.44], ["Cu", -6.04, -6.02, -6.04], ["Cu", -18.04, 0.0, -8.47], ["Cu", -18.01, 0.0, -6.05], ["Cu", -15.03, -3.0, -6.05], ["Cu", -15.02, -2.99, -3.65], ["Cu", -12.02, 0.01, -8.46], ["Cu", -12.02, 0.01, -6.05], ["Cu", -9.03, 2.99, -10.86], ["Cu", -9.03, 2.99, -8.45], ["Cu", -12.02, -6.0, -3.65], ["Cu", -12.02, -6.03, -1.23], ["Cu", -9.01, -3.02, -6.04], ["Cu", -9.02, -2.99, -3.61], ["Cu", -6.02, -0.02, -8.45], ["Cu", -6.01, -0.03, -6.04], ["Cu", -6.01, -6.01, -3.62], ["Cu", -12.03, 6.01, -6.04], ["Cu", -3.02, -2.99, -6.03], ["Cu", -3.0, -3.0, -3.62], ["Cu", -6.02, 6.01, -8.45], ["Cu", -6.02, 6.01, -6.04], ["Cu", -15.05, 3.01, -6.06], ["Cu", -15.04, 3.01, -3.65], ["Cu", -15.01, -2.99, -1.24], ["Cu", -3.03, 3.02, -3.63], ["Cu", -12.01, 0.01, -3.64], ["Cu", -12.01, 0.01, -1.22], ["Cu", -9.02, 3.0, -6.05], ["Cu", -9.01, 3.02, -3.62], ["Cu", -12.02, -6.02, 1.18], ["Cu", -12.02, -6.0, 3.6], ["Cu", -9.01, -3.0, -1.2], ["Cu", -9.01, -3.0, 1.2], ["Cu", -6.02, 0.02, -3.62], ["Cu", -6.01, 0.02, -1.21], ["Cu", -9.02, 9.01, -6.04], ["Cu", -9.03, 9.02, -3.63], ["Cu", -15.01, 3.01, -1.23], ["Cu", -18.02, -5.98, -10.88], ["Cu", -12.02, 6.03, -3.63], ["Cu", -12.01, 6.03, -1.22], ["Cu", -12.01, 0.0, 1.19], ["Cu", -15.03, -9.02, -8.46], ["Cu", -9.0, 3.02, -1.22], ["Cu", -12.03, -6.01, -10.86], ["Cu", -6.02, 6.01, -3.63], ["Cu", -9.03, -3.01, -13.3], ["Cu", -12.03, -12.03, -8.46], ["Cu", -12.03, -12.03, -6.04], ["Cu", -9.02, -9.02, -10.86], ["Cu", -9.0, -9.02, -8.45], ["Cu", -3.02, 3.02, -1.21], ["Cu", -6.0, -6.01, -10.86], ["Cu", -9.02, 3.02, -15.69], ["Cu", -9.0, 3.01, -13.28], ["Ge", -17.12, -2.08, -9.66], ["Ge", -9.95, -6.94, -7.26], ["Ge", -5.1, -3.93, -7.24], ["Ge", -18.95, 2.09, -4.86], ["Ge", -8.12, 6.96, -2.43], ["Ge", -6.9, 3.89, -2.43]]}, "run_times": ["relaxations with the learned potential PET-MAD, and not DFT, 4 runs (210 atoms): 36 to 43 s each on 4 vCPUs (AMD EPYC).", "PBEsol relaxation, in VASP, 4 runs (210 atoms): 405 to 2,233 s each on 32 vCPUs (AMD EPYC, Intel Xeon).", "r²SCAN single point with optical matrix elements, in VASP, 6 runs (210 atoms): 1,344 to 2,871 s each on 32 vCPUs (AMD EPYC, Intel Xeon).", "PBEsol single point with optical matrix elements, in VASP, 6 runs (210 atoms): 1,406 to 2,086 s each on 32 vCPUs (AMD EPYC, Intel Xeon).", "LDA single point with optical matrix elements, in VASP, 6 runs (210 atoms): 1,062 to 2,357 s each on 32 vCPUs (AMD EPYC, Intel Xeon)."]}